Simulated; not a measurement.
{"formula": "Er2WO6", "space_group": "P2/c", "property": "refractive index and optical absorption", "method": {"name": "r²SCAN by independent particles, moved to HSE06's gap, without excitons, local fields, phonons or spin–orbit coupling", "program": "our DFT code", "known_error": "We have no test with 4f electrons held in the core, and in our tests on 54 other crystals with direct gaps over 1.2 eV, it missed the refractive index measured below the gap by 3% on average."}, "notes": ["If p, d or f levels of W form a band edge, spin–orbit coupling mixes them, which can brighten a weak or forbidden transition, though not one that parity forbids, and can shrink the spread between polarisations. The 4f electrons of Er are held in the core, so every transition from or to them is missing, and the real crystal can absorb light below these onsets.", "The onsets share the error of HSE06's gap. In our tests on 35 oxides of early transition metals to which it gave over 4 eV, HSE06's gap was always wider than the measured one, mostly an edge of absorption, by 1.0 eV on average.", "Coordinates of k are in the reciprocal axes of the conventional cell.", "The remaining notes are on the crystal's structure and ground state.", "Er is calculated as trivalent, with its 4f electrons held in the core, so their moment and levels are left out. Its PAW file is pslibrary's, regenerated with an added f projector that was set by agreement with VASP.", "The gap in r²SCAN is usually too narrow, but the 4f levels that are left out, above all Pr's and Tb's, can really lie inside a wide gap, and make the real one narrower still.", "The ground state's values with spin–orbit coupling are our DFT code's without it, plus the changes that VASP finds in r²SCAN, since our DFT code can't add it with our PAW files that hold 4f electrons in the core."], "caution": "Some of these results are doubtful; see the notes after them.", "structure": {"cell": {"a": 7.559, "b": 5.286, "c": 11.255, "beta": 104.71}, "sites": [["Er", "2e", 0, 0.182, 0.25], ["Er", "2f", 0.5, 0.2381, 0.25], ["Er", "4g", 0.2976, 0.3144, 0.9219], ["W", "4g", 0.221, 0.2456, 0.6132], ["O", "4g", 0.0115, 0.1419, 0.8875], ["O", "4g", 0.133, 0.3477, 0.4507], ["O", "4g", 0.2111, 0.4845, 0.2292], ["O", "4g", 0.2865, 0.036, 0.7728], ["O", "4g", 0.3507, 0.0264, 0.07], ["O", "4g", 0.438, 0.4623, 0.6035]], "relaxed_in": "r²SCAN", "starting_structure": "a calculated one from the Materials Project"}, "values": {"refractive_index_at_long_wavelengths": 2.11, "electronic_permittivity": 4.45, "refractive_index_at_589_nm": 2.16, "refractive_index_at_589_nm_by_polarisation": {"along b": 2.12, "at 45° from a": 2.13, "at 30° from c": 2.23}, "birefringence_at_long_wavelengths": 0.093, "birefringence_at_589_nm": 0.108, "abbe_number": 30, "onset_of_direct_absorption_at_1_per_μm_eV": 4.85, "onset_above_band_gap_eV": 0.01, "onset_of_direct_absorption_at_10_per_μm_eV": 5.02, "direct_absorption_at_589_nm_per_μm": 0, "efficiency_of_an_ideal_solar_cell_0.5_μm_thick_by_direct_absorption_percent": 0.0}, "ground_state": {"method": "r²SCAN", "program": "our DFT code", "energy_above_hull_meV_per_atom": 0, "magnetic_order_without_4f_moments": "none"}, "notes_on_the_results": {"notes": ["Every transition is moved up by 1.08 eV, which makes the least direct gap 4.84 eV, as in HSE06. That is also its band gap.", "The transition across r²SCAN's least direct gap, at a point near k = (0, 0.13, 0), is weak: its Kane energy 2|p|²/m is 0.20 eV, as a mean over polarisations. The first transition at that point whose mean Kane energy is 1 eV or more lies 0.92 eV higher.", "Some polarisation reaches 1 per μm at 4.84 eV, and at 4.93 eV all of them do, a spread of 0.09 eV. The first polarisation lies at 37° from c and the last at 48° from a, 86° apart.", "Up to 12 eV, the mean ε₂, smoothed by 0.1 eV, has peaks of 5.4 at 6.1 eV and 5.9 at 10.5 eV.", "Spin–orbit coupling, which is left out, narrows the least direct gap by an estimated 0.08 eV, and may move the onsets by as much."]}, "run_times": {"this_property": ["Our DFT code, HSE06 single point with band energies (36 atoms, 12 k-points, bands at 9 k-points): 7.4 min on 16 vCPUs (AMD EPYC).", "Our DFT code, r²SCAN single point with independent-particle optics (36 atoms, 36 k-points, 18-point k-mesh for the optics, 302 bands, k·p interpolation between the k-points): 56 s on 16 vCPUs (AMD EPYC).", "Our DFT code, r²SCAN single point with independent-particle optics (36 atoms, 36 k-points, 1 k-point for the optics, 119 empty bands): 23 s on 16 vCPUs (AMD EPYC).", "Together these used 2.3 vCPU-hours."]}}